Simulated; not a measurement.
{"subject": "A step of wet etching: the Si–Si bond of Si(SiH₃)₂(OH)–SiH₃, attacked in water by H₂O₂, as an oxidant, with 1 further water molecule", "context": "The cluster is a free molecule that stands for one site of silicon, with no lattice to hold it. The etchant is met in peroxide baths. Clusters and etchants are crossed systematically, so this needn't be a workable etch, and one step's rate isn't a film's etch rate.", "cluster_smiles": "O[Si:1]([SiH3])([SiH3])[SiH3:2]", "etchant_smiles": "[OH:3][OH:4]", "numbered_atoms": "1 is the centre, 2 leaves it, and 3 or an atom like it attacks, and parts from 4. Protons on N, O, S and halogens are free to move, so the names are of the starting forms.", "total_charge": 0, "method": {"search": "A learned potential (OrbMol-v2), with a correction for the solvent that we fitted to DFT, searched at random for the complexes, intermediates and saddles, with protons passing directly or by way of the other molecules. It kept only paths on which the named etchant breaks the named bond, though a water may bind the centre too, and which leave the cluster's other bonds whole. So an attack by another of the molecules, on another bond or on a capping group may be faster. Most of that search ran on a quicker network that we taught to copy the potential, which then refined the lowest. A further search sought only a 1,2-shift, in which the oxidant's O binds one end of the bond, and the other end moves on to it as the oxidant splits. All structures are closed shells, so no path by way of radicals, or of the solid's own electrons and holes, was searched.", "structures_and_vibrations": "B3LYP-D4 in PySCF, in a C-PCM continuum of water with SMD's radii (but at least 2 Å for metals), then converged the lowest candidates, followed each saddle downhill to both its ends by relaxations in short steps, and gave the vibrations, by differences of its forces. Its basis is def2-SVP on H to F, and def2-TZVP on heavier atoms without the main groups' f functions, with diffuse functions on N, chalcogens and halogens. Every structure, vibration and energy here is from DFT or beyond. ", "energies": "Final energies are single points by PySCF, in the def2-TZVPD basis with density fitting, in SMD's continuum of water at 25 °C, with SMD18's radii for Br and I and at least 2 Å for each metal. Elements past Kr have def2's scalar-relativistic core potentials, and there is no other relativity, no spin–orbit coupling and no counterpoise correction. The second continuum is C-PCM, with 1.2 times the van der Waals radii (1.32 Å for H, and at least 2.4 Å for metals) and no surface tensions. The values in a vacuum are on the same structures. There most ions with two or more negative charges don't bind their last electrons, which only the basis holds in. CCSD(T) is a composite estimate of its basis limit in a vacuum, with ωB97M-V's solvation energy added: Hartree–Fock in quadruple zeta, MP2's correlation extrapolated from triple and quadruple zeta (both by PySCF), and Psi4's DLPNO-CCSD(T) less its local MP2 in triple zeta, with its normal cut-offs, but for a tight one on pairs and looser ones on triples. The bases are jun-cc-pV(n+d)Z for H, B to F and Al to Cl, cc-pwCVnZ for the d block, and aug-cc-pwCVnZ less its highest diffuse shell for the heavier p block, with core potentials from Cu on. The d block's outer cores and the heavier p block's d shells are correlated, and other cores are frozen. On 14 small reactions of ours, the local approximation was 0.014 eV (0.6% of their mean size) from canonical CCSD(T) on average, and at most 0.04 eV (3%), and bound every complex a little too weakly.", "charges_and_bond_orders": "Charges, Wiberg's bond orders (both in intrinsic atomic orbitals) and frontier levels are ωB97M-V's in SMD. Atoms are numbered by their lines in that point's own structure, and angles are in degrees.", "free_energies": "A free energy adds to each method's energy the zero-point and thermal terms of a rigid rotor and harmonic oscillator, with Grimme's free-rotor entropy for soft modes, at 1 mol/L. Each state is the lowest arrangement that was found for it, with no symmetry number or entropy of conformers, so values are for one bond. Changes of conformer and of hydrogen bonds, the moves of protons away from an intermediate's centre or within the reactants' and products' complexes, and a metal's uptake of water are all taken to be fast.", "barriers_and_rates": "The barrier is the largest rise in free energy along the path, from the separate reactants, their complex, or any intermediate that is reached before that rise's top. B3LYP-D4, with estimated thermal terms, judges which minima off the path are so reached. But where such a minimum seemed deep enough to raise the barrier, and its way in lay within about 30 kJ/mol of that top, ωB97M-V at 25 °C settles it for all methods. Every method's barrier is along the path that is lowest by ωB97M-V, which needn't be its own lowest. Rates are Eyring's, with no tunnelling or recrossing. The continuum is that of pure water at 25 °C at every temperature, which is a rough stand-in for a hot or concentrated bath, and its own entropy is counted in the energy. Bringing molecules together costs a gas's entropy here, so a barrier from the separate reactants probably grows too fast with temperature, by roughly 15 kJ/mol in 100 K, and these rates give no reliable activation energy."}, "known_errors": "These calculations missed their check against measurements, in every method. On 31 measured rates of molecules in water, ωB97M-V's barriers are 13 kJ/mol (17%) off on average, which is over a hundredfold in rate. It orders 49 of 53 clearly different pairs of molecules' rates rightly, but its differences are about as far off as the measured ones are large. Against 19 etch rates of Si, Ge and their compounds, each taken as one site's barrier, it's 27 kJ/mol (30%) off, and orders only 16 of 21 clear pairs rightly, so it doesn't predict selectivities. Its 22 activation energies are 30 kJ/mol (51%) too low on average. No molecule tested an oxidation, fluoride's attack on Si, or any bond of Si or Ge but Si–O, and nothing tested HfO₂, ZrO₂, a low-k film or any III–V compound but AlN. For Si–Si and Si–H bonds, ωB97M-V's barriers are 4 kJ/mol (5%) off on average against five etch rates of silicon, in baths with no oxidant. In our oxidations by peroxides, ωB97M-V is on average 14 kJ/mol (about 12% of the barrier) above CCSD(T) at 100 highest saddles whose O–O is over 1.7 Å, by up to 49, but on average level with it at 292 shorter ones. So a barrier with a long O–O is probably too high, and its choice between two mechanisms with unlike O–O lengths is unreliable. The products' complex is the lowest oxidised form that was found, which may lie further steps beyond the last saddle. In our own tests, three new searches in place of the one, with an earlier and less thorough way of following them up, moved 102 barriers by 4 kJ/mol (6%) on average, 13 of them by over 10, and by at most 26. Converging and vibrating the structures again in a triple-zeta basis on every atom moved 21 smaller cases' barriers by 1.2 kJ/mol (1.4%) on average, and by at most 4. The forces leave out the grid's response. Adding it, on a finer grid, moved 34 structures' free energies by 0.3 kJ/mol on average (0.4% of a typical barrier), and by at most 3.", "separate_reactants": {"about": "The zero of every level is the cluster alone at 1 mol/L, and the etchant together with its waters at 1 mol/L, each in the continuum.", "cluster": {"centre": "Si2", "centre's_charge": 0.52, "centre's_neighbours": [{"atoms": "Si2–Si5", "group": "SiH₃, which leaves", "length_ang": 2.355, "bond_order": 0.95, "charge": 0.36}, {"atoms": "Si2–O1", "group": "OH", "length_ang": 1.682, "bond_order": 0.74, "charge": -0.9, "hydrogen_bonds_accepted": 0, "angle_from_the_leaving_atom": 111}, {"atoms": "Si2–Si3", "group": "SiH₃", "length_ang": 2.348, "bond_order": 0.97, "charge": 0.39, "angle_from_the_leaving_atom": 110}, {"atoms": "Si2–Si4", "group": "SiH₃", "length_ang": 2.355, "bond_order": 0.95, "charge": 0.36, "angle_from_the_leaving_atom": 109}], "highest_filled_eV": -9.275, "lowest_empty_eV": 0.667}, "etchant_with_its_waters": {"molecules": "H₂O₂ + H₂O", "highest_filled_eV": -10.835}}, "mechanism": "oxidation in several steps", "lowest_path_found": [{"point": "the reactants' complex", "molecules": "Si₄H₁₀O + H₂O₂ + H₂O", "free_energy_at_25_C_kJ_per_mol": {"ωB97M-V": 27.9, "PBE0-D3(BJ)": 26.5, "r²SCAN-D4": 24.7, "LC-ωPBE-D3(BJ)": 30.3, "CCSD(T)": 28.3, "ωB97M-V in C-PCM": 29.2}, "energy_without_thermal_terms_by_ωB97M-V_kJ_per_mol": -27.8, "centre": "Si2", "centre's_charge": 0.5, "centre's_neighbours": [{"atoms": "Si2–Si5", "group": "SiH₃, which leaves", "length_ang": 2.356, "bond_order": 0.95, "charge": 0.35}, {"atoms": "Si2–O1", "group": "OH", "length_ang": 1.681, "bond_order": 0.73, "charge": -0.88, "hydrogen_bonds_accepted": 1, "angle_from_the_leaving_atom": 111}, {"atoms": "Si2–Si3", "group": "SiH₃", "length_ang": 2.347, "bond_order": 0.98, "charge": 0.39, "angle_from_the_leaving_atom": 110}, {"atoms": "Si2–Si4", "group": "SiH₃", "length_ang": 2.355, "bond_order": 0.96, "charge": 0.37, "angle_from_the_leaving_atom": 109}]}, {"point": "saddle 1", "what": "Between the two ends of its descents, Si2–O7 forms, H20 moves from O7 to O8 and H22 moves from O8 to O1.", "unstable_mode_per_cm": "259i", "that_mode_mostly_changes": ["O1–H22", "O7–H20", "O8–H22"], "free_energy_at_25_C_kJ_per_mol": {"ωB97M-V": 117.0, "PBE0-D3(BJ)": 116.1, "r²SCAN-D4": 101.6, "LC-ωPBE-D3(BJ)": 126.3, "CCSD(T)": 127.3, "ωB97M-V in C-PCM": 120.6}, "energy_without_thermal_terms_by_ωB97M-V_kJ_per_mol": 61.3, "centre": "Si2", "centre's_charge": 0.69, "centre's_neighbours": [{"atoms": "Si2–Si5", "group": "SiH₃, which leaves", "length_ang": 2.356, "bond_order": 0.93, "charge": 0.33}, {"atoms": "Si2–O1", "group": "OH", "length_ang": 1.768, "bond_order": 0.59, "charge": -0.79, "hydrogen_bonds_accepted": 1, "angle_from_the_leaving_atom": 121}, {"atoms": "Si2–Si3", "group": "SiH₃", "length_ang": 2.365, "bond_order": 0.91, "charge": 0.32, "angle_from_the_leaving_atom": 119}, {"atoms": "Si2–Si4", "group": "SiH₃", "length_ang": 2.473, "bond_order": 0.79, "charge": 0.17, "angle_from_the_leaving_atom": 92}, {"atoms": "Si2–O7", "group": "O(O)", "length_ang": 1.88, "bond_order": 0.41, "charge": -0.56, "hydrogen_bonds_accepted": 1, "angle_from_the_leaving_atom": 93}], "other_changing_bonds": [{"atoms": "O1–H22", "length_ang": 1.333, "bond_order": 0.31}, {"atoms": "O7–H20", "length_ang": 1.732, "bond_order": 0.11}, {"atoms": "O8–H22", "length_ang": 1.116, "bond_order": 0.51}]}, {"point": "intermediate 1", "what": "an adduct", "molecules": "Si₄H₁₂O₃ + H₂O", "free_energy_at_25_C_kJ_per_mol": {"ωB97M-V": 100.7, "PBE0-D3(BJ)": 101.9, "r²SCAN-D4": 88.8, "LC-ωPBE-D3(BJ)": 113.0, "CCSD(T)": 108.4, "ωB97M-V in C-PCM": 100.8}, "energy_without_thermal_terms_by_ωB97M-V_kJ_per_mol": 45.4, "centre": "Si2", "centre's_charge": 0.67, "centre's_neighbours": [{"atoms": "Si2–Si5", "group": "SiH₃, which leaves", "length_ang": 2.38, "bond_order": 0.89, "charge": 0.33}, {"atoms": "Si2–O1", "group": "OH₂", "length_ang": 1.877, "bond_order": 0.45, "charge": -0.69, "hydrogen_bonds_accepted": 0, "angle_from_the_leaving_atom": 128}, {"atoms": "Si2–Si3", "group": "SiH₃", "length_ang": 2.354, "bond_order": 0.94, "charge": 0.33, "angle_from_the_leaving_atom": 117}, {"atoms": "Si2–Si4", "group": "SiH₃", "length_ang": 2.445, "bond_order": 0.83, "charge": 0.22, "angle_from_the_leaving_atom": 91}, {"atoms": "Si2–O7", "group": "O(O)", "length_ang": 1.787, "bond_order": 0.52, "charge": -0.57, "hydrogen_bonds_accepted": 0, "angle_from_the_leaving_atom": 84}]}, {"point": "saddle 2", "what": "Between the two ends of its descents, Si5–O7 forms, Si2–Si5 breaks, O6–O7 breaks, H19 moves from O8 to O6 and H20 moves from O1 to O8.", "unstable_mode_per_cm": "312i", "that_mode_mostly_changes": ["O6–O7", "Si5–O7", "O6–H19"], "free_energy_at_25_C_kJ_per_mol": {"ωB97M-V": 123.0, "PBE0-D3(BJ)": 112.3, "r²SCAN-D4": 83.3, "LC-ωPBE-D3(BJ)": 142.6, "CCSD(T)": 126.9, "ωB97M-V in C-PCM": 126.2}, "energy_without_thermal_terms_by_ωB97M-V_kJ_per_mol": 68.1, "centre": "Si2", "centre's_charge": 0.76, "centre's_neighbours": [{"atoms": "Si2–Si5", "group": "SiH₃, which leaves", "length_ang": 2.414, "bond_order": 0.79, "charge": 0.34}, {"atoms": "Si2–O1", "group": "OH", "length_ang": 1.743, "bond_order": 0.6, "charge": -0.82, "hydrogen_bonds_accepted": 1, "angle_from_the_leaving_atom": 128}, {"atoms": "Si2–Si3", "group": "SiH₃", "length_ang": 2.353, "bond_order": 0.92, "charge": 0.31, "angle_from_the_leaving_atom": 116}, {"atoms": "Si2–Si4", "group": "SiH₃", "length_ang": 2.453, "bond_order": 0.79, "charge": 0.19, "angle_from_the_leaving_atom": 89}, {"atoms": "Si2–O7", "group": "O(O)", "length_ang": 1.791, "bond_order": 0.51, "charge": -0.58, "hydrogen_bonds_accepted": 0, "angle_from_the_leaving_atom": 74}], "other_changing_bonds": [{"atoms": "O1–H20", "length_ang": 1.436, "bond_order": 0.23}, {"atoms": "Si5–O7", "length_ang": 2.573, "bond_order": 0.13}, {"atoms": "O6–O7", "length_ang": 1.583, "bond_order": 0.84}, {"atoms": "O6–H19", "length_ang": 1.477, "bond_order": 0.21}, {"atoms": "O8–H19", "length_ang": 1.048, "bond_order": 0.61}, {"atoms": "O8–H20", "length_ang": 1.059, "bond_order": 0.59}]}, {"point": "the products' complex", "molecules": "Si₄H₁₀O₂ + 2 H₂O", "free_energy_at_25_C_kJ_per_mol": {"ωB97M-V": -499.8, "PBE0-D3(BJ)": -476.2, "r²SCAN-D4": -490.6, "LC-ωPBE-D3(BJ)": -487.8, "CCSD(T)": -505.7, "ωB97M-V in C-PCM": -502.2}, "energy_without_thermal_terms_by_ωB97M-V_kJ_per_mol": -559.0, "centre": "Si2", "centre's_charge": 1.05, "centre's_neighbours": [{"atoms": "Si2–Si5", "group": "SiH₃(O), which leaves", "length_ang": 3.139, "bond_order": 0, "charge": 1.02}, {"atoms": "Si2–O1", "group": "OH", "length_ang": 1.647, "bond_order": 0.8, "charge": -0.92, "hydrogen_bonds_accepted": 0}, {"atoms": "Si2–Si3", "group": "SiH₃", "length_ang": 2.355, "bond_order": 0.94, "charge": 0.34}, {"atoms": "Si2–Si4", "group": "SiH₃", "length_ang": 2.354, "bond_order": 0.92, "charge": 0.32}, {"atoms": "Si2–O6", "group": "O(Si)", "length_ang": 1.671, "bond_order": 0.68, "charge": -1.0, "hydrogen_bonds_accepted": 1}]}], "barrier": {"at_25_C_kJ_per_mol": {"ωB97M-V": 123.0, "PBE0-D3(BJ)": 116.1, "r²SCAN-D4": 101.6, "LC-ωPBE-D3(BJ)": 142.6, "CCSD(T)": 127.3, "ωB97M-V in C-PCM": 126.2}, "range_over_the_methods_kJ_per_mol": 41.0, "that_range_as_percent_of_ωB97M-V's_barrier": 33, "by_ωB97M-V_it_runs": "from the separate reactants to saddle 2", "its_parts_by_ωB97M-V_kJ_per_mol": {"energy_in_a_vacuum": 74.5, "the_continuum": -6.4, "zero_point_energy": 0.8, "thermal_enthalpy": -4.4, "minus_T_times_entropy": 58.6}, "the_same_rise_by_the_structures'_B3LYP-D4_kJ_per_mol": 117.6}, "rates": [{"celsius": 25, "barrier_by_ωB97M-V_kJ_per_mol": 123.0, "log10_of_the_rate_per_second_with_1_mol_per_L_of_etchant": {"ωB97M-V": -8.8, "PBE0-D3(BJ)": -7.5, "r²SCAN-D4": -5.0, "LC-ωPBE-D3(BJ)": -12.2, "CCSD(T)": -9.5, "ωB97M-V in C-PCM": -9.3}, "log10_of_the_dilute_rate_constant_from_the_separate_reactants_by_ωB97M-V_L_per_mol_s": -8.8}, {"celsius": 80, "barrier_by_ωB97M-V_kJ_per_mol": 133.8, "log10_of_the_rate_per_second_with_1_mol_per_L_of_etchant": {"ωB97M-V": -6.9, "PBE0-D3(BJ)": -5.9, "r²SCAN-D4": -3.8, "LC-ωPBE-D3(BJ)": -9.8, "CCSD(T)": -7.6, "ωB97M-V in C-PCM": -7.4}}], "another_path": {"mechanism": "oxidation in one step", "points": ["the reactants' complex", {"point": "saddle 3", "what": "Between the two ends of its descents, Si2–O7 forms, Si5–O7 forms, Si2–Si5 breaks and O6–O7 breaks.", "unstable_mode_per_cm": "98i", "that_mode_mostly_changes": ["Si5–O7"], "free_energy_at_25_C_kJ_per_mol": {"ωB97M-V": 131.7, "PBE0-D3(BJ)": 132.6, "r²SCAN-D4": 123.1, "LC-ωPBE-D3(BJ)": 140.7, "CCSD(T)": 142.9, "ωB97M-V in C-PCM": 139.1}, "energy_without_thermal_terms_by_ωB97M-V_kJ_per_mol": 81.5, "centre": "Si2", "centre's_charge": 0.49, "centre's_neighbours": [{"atoms": "Si2–Si5", "group": "SiH₃(O), which leaves", "length_ang": 2.352, "bond_order": 0.93, "charge": 0.46}, {"atoms": "Si2–O1", "group": "OH", "length_ang": 1.69, "bond_order": 0.72, "charge": -0.92, "hydrogen_bonds_accepted": 0, "angle_from_the_leaving_atom": 115}, {"atoms": "Si2–Si3", "group": "SiH₃", "length_ang": 2.356, "bond_order": 0.95, "charge": 0.35, "angle_from_the_leaving_atom": 108}, {"atoms": "Si2–Si4", "group": "SiH₃", "length_ang": 2.353, "bond_order": 0.96, "charge": 0.36, "angle_from_the_leaving_atom": 110}, {"atoms": "Si2–O7", "group": "O(O)(Si)", "length_ang": 2.886, "bond_order": 0.04, "charge": -0.58, "hydrogen_bonds_accepted": 1, "angle_from_the_leaving_atom": 47}], "other_changing_bonds": [{"atoms": "Si5–O7", "length_ang": 2.15, "bond_order": 0.22}, {"atoms": "O6–O7", "length_ang": 1.469, "bond_order": 0.94}], "other_imaginary_modes_counted_as_real_per_cm": ["14i"]}, "the products' complex"], "barrier_at_25_C_kJ_per_mol": {"ωB97M-V": 131.7, "PBE0-D3(BJ)": 132.6, "r²SCAN-D4": 123.1, "LC-ωPBE-D3(BJ)": 140.7, "CCSD(T)": 142.9, "ωB97M-V in C-PCM": 139.1}}, "rival_saddles": [{"between_the_same_states_as": "saddle 3", "point": "saddle 4", "what": "Between the two ends of its descents, Si2–O7 forms, Si5–O7 forms, Si2–Si5 breaks, O6–O7 breaks, H20 moves from O7 to O8 and H21 moves from O8 to O6.", "unstable_mode_per_cm": "534i", "that_mode_mostly_changes": ["O6–O7", "Si5–O7", "Si2–O7"], "free_energy_at_25_C_kJ_per_mol": {"ωB97M-V": 136.7, "PBE0-D3(BJ)": 116.4, "r²SCAN-D4": 72.0, "LC-ωPBE-D3(BJ)": 164.7, "CCSD(T)": 118.1, "ωB97M-V in C-PCM": 135.9}, "energy_without_thermal_terms_by_ωB97M-V_kJ_per_mol": 85.2, "centre": "Si2", "centre's_charge": 0.73, "centre's_neighbours": [{"atoms": "Si2–Si5", "group": "SiH₃, which leaves", "length_ang": 2.476, "bond_order": 0.68, "charge": 0.38}, {"atoms": "Si2–O1", "group": "OH", "length_ang": 1.678, "bond_order": 0.71, "charge": -0.91, "hydrogen_bonds_accepted": 0, "angle_from_the_leaving_atom": 127}, {"atoms": "Si2–Si3", "group": "SiH₃", "length_ang": 2.352, "bond_order": 0.94, "charge": 0.32, "angle_from_the_leaving_atom": 116}, {"atoms": "Si2–Si4", "group": "SiH₃", "length_ang": 2.405, "bond_order": 0.84, "charge": 0.3, "angle_from_the_leaving_atom": 88}, {"atoms": "Si2–O7", "group": "OH(O)", "length_ang": 1.908, "bond_order": 0.39, "charge": -0.46, "hydrogen_bonds_accepted": 0, "angle_from_the_leaving_atom": 69}], "other_changing_bonds": [{"atoms": "Si5–O7", "length_ang": 2.531, "bond_order": 0.17}, {"atoms": "O6–O7", "length_ang": 1.714, "bond_order": 0.7}, {"atoms": "O7–H20", "length_ang": 1.034, "bond_order": 0.64}, {"atoms": "O8–H20", "length_ang": 1.534, "bond_order": 0.19}]}], "net_reaction": {"about": "That bond's reaction with the neutral reagent, between separate molecules in the continuum with no explicit water, each at 1 mol/L but for water, which is pure. The path's own products may differ from these, as by taking up water. Against eight measured equilibria, ωB97M-V's net reactions are 28 kJ/mol (109%) too favourable for the four in which HF replaces a borate's OH, and 6 (47%) off on average for the rest.", "smiles": "OO + O[Si]([SiH3])([SiH3])[SiH3] >> O + O[Si]([SiH3])([SiH3])O[SiH3]", "free_energy_at_25_C_kJ_per_mol": {"ωB97M-V": -517.2, "PBE0-D3(BJ)": -489.3, "r²SCAN-D4": -503.6, "LC-ωPBE-D3(BJ)": -505.8, "CCSD(T)": -525.8, "ωB97M-V in C-PCM": -519.5}, "energy_without_thermal_terms_by_ωB97M-V_kJ_per_mol": -532.8}, "other_saddles_or_held_points": {"about": "These are the structures' own B3LYP-D4 energies, with no thermal terms, above the reactants' complex. None is on the paths above.", "list": [{"between": ["the products' complex", "a side reaction's product"], "is_a_saddle": true, "energy_kJ_per_mol": 93.8, "changing_bonds_ang": ["O–H 1.44", "Si–Si 2.41", "Si–O 1.79", "Si–O 2.58", "O–O 1.58", "O–H 1.47", "O–H 1.06", "O–H 1.05"]}, {"between": ["the reactants' complex", "a side reaction's product"], "is_a_saddle": true, "energy_kJ_per_mol": 105.8, "changing_bonds_ang": ["Si–Si 2.47", "Si–O 2.67", "Si–H 2.60", "Si–O 1.86", "Si–H 1.53", "O–O 1.74"]}, {"between": ["the products' complex", "an intermediate with the bond whole"], "is_a_saddle": true, "energy_kJ_per_mol": 115.4, "changing_bonds_ang": ["Si–Si 2.42", "Si–O 2.45", "Si–O 1.87", "O–O 1.56", "O–H 1.48", "O–H 1.05"]}, {"between": ["the reactants' complex", "the products' complex"], "is_a_saddle": true, "energy_kJ_per_mol": 116.3, "changing_bonds_ang": ["Si–Si 2.40", "Si–O 2.02", "Si–O 2.50", "O–O 1.55"]}, {"between": ["the products' complex", "an intermediate with the bond whole"], "is_a_saddle": true, "energy_kJ_per_mol": 128.8, "changing_bonds_ang": ["O–H 1.05", "Si–Si 2.52", "Si–O 2.46", "O–O 1.57", "O–H 1.45"]}]}, "starts_in_the_search": 17777, "series": ["Si–SiH₃, with OH or SiH₃ on the centre, in which what changes is the number of SiH₃ groups on the centre", "Si(OH)–SiH₃, with SiH₃ or GeH₃ on the centre, in which what changes is the number of GeH₃ groups on the centre", "M(OH) with three M′H₃ groups, one of which leaves, in which what changes is the elements M and M′", "Si(SiH₃)(OH)R–SiH₃, in which what changes is the group R on the centre", "Si(SiH₃)₂(OH)–SiH₃ with each etchant"], "structures_ang": {"the separate cluster": ["O 1.769 0.957 -0.796", "Si 0.400 0.199 -0.180", "Si 0.738 -2.098 -0.523", "Si 0.139 0.630 2.121", "Si -1.545 0.896 -1.312", "H 1.812 1.925 -0.749", "H 1.955 -2.570 0.191", "H -0.440 -2.839 0.001", "H 0.890 -2.403 -1.970", "H 1.317 0.153 2.893", "H -0.026 2.088 2.373", "H -1.073 -0.075 2.619", "H -1.761 2.358 -1.143", "H -2.724 0.178 -0.758", "H -1.449 0.602 -2.767"], "the reactants' complex": ["O -0.870 0.844 0.229", "Si -0.453 -0.767 -0.006", "Si -1.537 -1.974 1.690", "Si -1.173 -1.509 -2.122", "Si 1.878 -1.061 0.158", "O 1.562 2.433 1.469", "O 0.281 2.457 2.134", "O 0.554 2.751 -1.097", "H -0.459 1.505 -0.383", "H -3.014 -1.830 1.587", "H -1.108 -1.494 3.031", "H -1.189 -3.414 1.564", "H -2.646 -1.352 -2.268", "H -0.829 -2.946 -2.291", "H -0.511 -0.734 -3.206", "H 2.366 -0.829 1.543", "H 2.588 -0.127 -0.757", "H 2.223 -2.454 -0.234", "H 1.333 2.691 0.542", "H -0.229 1.764 1.643", "H 0.123 3.571 -1.386", "H 1.112 2.476 -1.843"], "saddle 1": ["O 0.114 -1.672 0.152", "Si 0.169 0.081 -0.076", "Si -1.755 1.228 -0.834", "Si 1.014 -0.166 -2.387", "Si 2.059 1.330 0.571", "O 0.368 -0.250 2.667", "O -0.594 0.169 1.640", "O -1.711 -2.159 1.657", "H 0.351 -2.240 -0.596", "H -1.314 2.524 -1.422", "H -2.809 1.535 0.174", "H -2.407 0.458 -1.933", "H 0.827 1.096 -3.170", "H 2.480 -0.467 -2.495", "H 0.349 -1.235 -3.204", "H 1.906 2.204 1.769", "H 3.226 0.434 0.818", "H 2.446 2.211 -0.570", "H 0.384 0.532 3.246", "H -1.653 -1.180 1.885", "H -2.561 -2.306 1.205", "H -0.888 -2.129 0.903"], "intermediate 1": ["O -0.030 -1.588 0.048", "Si 0.034 0.270 -0.211", "Si 1.994 1.321 0.560", "Si 0.827 -0.243 -2.466", "Si -1.679 1.683 -1.069", "O -0.221 -0.185 2.488", "O -0.912 0.359 1.302", "O -1.058 -2.718 2.072", "H 0.583 -2.183 -0.414", "H 3.054 0.315 0.854", "H 1.812 2.148 1.786", "H 2.531 2.209 -0.509", "H -0.273 -0.633 -3.403", "H 1.476 0.956 -3.075", "H 1.831 -1.353 -2.554", "H -1.149 2.365 -2.285", "H -2.836 0.856 -1.520", "H -2.215 2.737 -0.164", "H -0.315 0.554 3.115", "H -0.972 -1.910 2.622", "H -2.012 -2.874 1.980", "H -0.471 -2.086 0.844"], "saddle 2": ["O 0.687 0.890 1.121", "Si -0.292 -0.017 -0.002", "Si -1.394 -1.881 0.920", "Si -2.182 1.532 0.222", "Si -0.427 0.221 -2.400", "O 2.215 -1.503 0.301", "O 1.167 -0.816 -0.666", "O 3.138 0.611 1.195", "H 0.232 1.473 1.745", "H -2.560 -2.232 0.059", "H -1.943 -1.585 2.275", "H -0.555 -3.107 1.045", "H -2.385 2.052 1.614", "H -3.471 0.877 -0.157", "H -2.087 2.753 -0.639", "H 0.251 1.494 -2.783", "H 0.078 -0.842 -3.313", "H -1.873 0.402 -2.729", "H 2.988 -0.338 0.778", "H 2.120 0.903 1.217", "H 3.603 1.165 0.542", "H 2.689 -2.052 -0.348"], "the products' complex": ["O -1.074 0.841 -1.369", "Si 0.264 0.684 -0.422", "Si 1.227 2.828 -0.281", "Si 1.712 -0.971 -1.263", "Si -0.180 0.628 2.685", "O -0.189 0.152 1.097", "O -1.668 -2.316 0.670", "O -2.312 -1.489 -1.875", "H -1.551 0.006 -1.632", "H 1.739 3.220 -1.621", "H 2.365 2.825 0.676", "H 0.231 3.839 0.163", "H 2.158 -0.630 -2.640", "H 1.032 -2.294 -1.300", "H 2.916 -1.086 -0.396", "H 0.129 2.076 2.757", "H -1.518 0.358 3.258", "H 0.848 -0.144 3.420", "H -1.135 -1.533 0.910", "H -1.044 -3.057 0.703", "H -1.839 -2.020 -2.534", "H -2.111 -1.916 -1.006"], "saddle 3": ["O -1.451 0.825 1.037", "Si -0.798 -0.708 0.755", "Si -2.120 -1.810 -0.854", "Si -0.937 -1.947 2.751", "Si 1.421 -0.716 -0.027", "O 2.071 2.222 -0.525", "O 1.098 1.397 0.204", "O 0.864 2.882 -2.565", "H -0.824 1.519 0.756", "H -3.556 -1.825 -0.457", "H -2.031 -1.139 -2.181", "H -1.679 -3.221 -1.022", "H -0.476 -3.344 2.525", "H -0.093 -1.348 3.822", "H -2.336 -2.005 3.259", "H 2.569 -0.528 0.901", "H 1.473 -2.250 -0.129", "H 1.703 -0.391 -1.451", "H 2.235 2.997 0.048", "H -0.011 3.253 -2.355", "H 1.554 2.563 -1.418", "H 1.325 3.572 -3.072"], "saddle 4": ["O 0.588 -1.217 -1.920", "Si 0.436 -0.050 -0.724", "Si -1.318 1.490 -1.016", "Si 2.333 1.250 -1.427", "Si 1.425 -0.123 1.544", "O -1.554 -2.475 -0.297", "O -0.457 -1.336 0.365", "O -2.187 -0.265 1.931", "H -0.072 -1.932 -1.859", "H -1.228 2.564 0.009", "H -2.662 0.858 -0.916", "H -1.212 2.133 -2.355", "H 2.386 1.368 -2.913", "H 3.632 0.674 -0.978", "H 2.239 2.626 -0.865", "H 2.064 1.215 1.687", "H 0.623 -0.373 2.767", "H 2.483 -1.160 1.434", "H -1.121 -3.262 0.079", "H -1.144 -0.921 1.017", "H -3.090 -0.425 1.611", "H -2.164 -0.640 2.826"]}, "run_times": ["search by a learned potential (OrbMol-v2) plus a model of solvation, 4 runs (7 to 22 atoms): 21 to 921 s each on 16 vCPUs (AMD EPYC).", "convergence of saddles, with the descents to their ends, by B3LYP-D4 in C-PCM water, in PySCF, 11 runs (22 atoms): 293 to 2,140 s each on 8 vCPUs (AMD EPYC).", "relaxation of the lowest candidates by B3LYP-D4 in C-PCM water, in PySCF, 3 runs (22 atoms): 276 to 325 s each on 8 vCPUs (AMD EPYC).", "search by a learned potential (OrbMol-v2) plus a model of solvation, 2 runs (22 atoms): 278 to 336 s each on 32 vCPUs (AMD EPYC).", "vibrations by B3LYP-D4 in C-PCM water, in PySCF, 11 runs (15 to 22 atoms): 125 to 676 s each on 16 vCPUs (AMD EPYC, Intel Xeon).", "def2-TZVPD single points in PySCF, in four functionals in SMD water, and in ωB97M-V also in C-PCM and a vacuum, 18 runs (3 to 22 atoms): 18 to 649 s each on 4 vCPUs (AMD EPYC, Intel Xeon).", "relaxation of the lowest candidates by B3LYP-D4 in C-PCM water, in PySCF, 5 runs (3 to 16 atoms): 17 to 224 s each on 4 vCPUs (AMD EPYC).", "search by a learned potential (OrbMol-v2) plus a model of solvation, 3 runs (3 to 7 atoms): 10 to 306 s each on 4 vCPUs (AMD EPYC).", "vibrations by B3LYP-D4 in C-PCM water, in PySCF, 3 runs (3 to 7 atoms): 7 to 39 s each on 4 vCPUs (AMD EPYC)."]}